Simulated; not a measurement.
{"formula": "C31H24N9O", "space_group": "P1", "property": "orbital make-up of the electronic states", "method": {"name": "r²SCAN+rVV10, with Löwdin's projections of the states", "program": "our DFT code", "known_error": "In our tests on 61 crystals, our DFT code and VASP agreed within 0.05 eV on a centre and 1 point on a share nine times in ten, but another choice of orbitals often changes a share by 10 to 60% of itself, and typically moves a centre by 0.1 eV, or by 0.3 for an early metal's d and 0.7 for a metal's p."}, "notes": ["Our DFT code projects the states on free atoms' orbitals, made orthogonal by Löwdin's method, and our own script averages over energy, so counts and shares are approximate.", "A shell's centre is the mean energy of the middle 80% of its filled states, over all its element's atoms, and its marks are the means around their 10% and 90% points. Its count includes its share of the bonds, so a formally empty shell has one too.", "Energies are from the valence-band top, and states are counted down to −12 eV. A shell may have gaps between its marks, so its centre is a mean and needn't be a level. Weight in a distant band can pull a mark far out, and the centre too.", "The shares of the highest filled and the lowest empty state are means over any states that are degenerate with them. Those within 0.3 eV can differ, since a flatter band nearby can outweigh that state.", "The rest of the states lies in shells that aren't named, such as most elements' outer s, or in no orbital, as between the atoms.", "The remaining notes are on the crystal's structure and ground state.", "r²SCAN+rVV10 can choose the wrong magnetic order, or give one to a crystal that really has none."], "caution": "Some of these results are doubtful; see the notes after them.", "values": {"filled_shells": {"C 2p": {"electrons_per_atom": 2.7, "centre_eV": -5.89, "lower_mark_eV": -10.4, "upper_mark_eV": -2.8}, "H 1s": {"electrons_per_atom": 0.7, "centre_eV": -6.19, "lower_mark_eV": -10.1, "upper_mark_eV": -3.8}, "O 2p": {"electrons_per_atom": 4.2, "centre_eV": -4.13, "lower_mark_eV": -7.8, "upper_mark_eV": -1.5}, "N 2p": {"electrons_per_atom": 3.4, "centre_eV": -4.33, "lower_mark_eV": -6.2, "upper_mark_eV": -2.8}}, "shares_within_0.3_eV_of_the_valence_band_top_percent": {"C 2p": 67, "N 2p": 32, "the rest": 1}, "shares_within_0.3_eV_of_the_conduction_band_bottom_percent": {"C 2p": 69, "N 2p": 29, "the rest": 1}, "shares_of_the_highest_filled_state_percent": {"C 2p": 67, "N 2p": 32, "the rest": 1}, "shares_of_the_lowest_empty_state_percent": {"C 2p": 68, "N 2p": 30, "the rest": 1}}, "structure": {"cell": {"a": 6.798, "b": 7.728, "c": 13.822, "alpha": 105.45, "beta": 93.53, "gamma": 106.68}, "sites": [["C", "1a", 0, 0, 0], ["C", "1a", 0.003, 0.8169, 0.0015], ["C", "1a", 0.0645, 0.1494, 0.086], ["C", "1a", 0.0777, 0.7948, 0.0948], ["C", "1a", 0.1389, 0.1272, 0.1791], ["C", "1a", 0.1447, 0.9448, 0.1802], ["C", "1a", 0.1811, 0.4574, 0.2705], ["C", "1a", 0.2005, 0.2801, 0.2687], ["C", "1a", 0.2367, 0.595, 0.6331], ["C", "1a", 0.2846, 0.2627, 0.36], ["C", "1a", 0.2967, 0.3866, 0.7247], ["C", "1a", 0.2966, 0.5693, 0.7262], ["C", "1a", 0.3593, 0.7211, 0.817], ["C", "1a", 0.3586, 0.9051, 0.8171], ["C", "1a", 0.4246, 0.0533, 0.9035], ["C", "1a", 0.4298, 0.6957, 0.9097], ["C", "1a", 0.4966, 0.844, 0.9964], ["C", "1a", 0.4969, 0.0285, 0.9965], ["C", "1a", 0.565, 0.1821, 0.0859], ["C", "1a", 0.5697, 0.3653, 0.085], ["C", "1a", 0.6354, 0.1602, 0.1786], ["C", "1a", 0.6254, 0.8842, 0.4148], ["C", "1a", 0.6977, 0.9905, 0.6036], ["C", "1a", 0.6637, 0.7571, 0.3185], ["C", "1a", 0.7321, 0.6888, 0.5063], ["C", "1a", 0.728, 0.1982, 0.6196], ["C", "1a", 0.766, 0.5708, 0.4067], ["C", "1a", 0.8652, 0.6812, 0.8194], ["C", "1a", 0.9313, 0.4785, 0.9119], ["C", "1a", 0.9359, 0.6626, 0.913], ["C", "1a", 0.985, 0.9887, 0.5042], ["H", "1a", 0, 0.1277, 0.4962], ["H", "1a", 0.0387, 0.908, 0.4405], ["H", "1a", 0.0758, 1.002, 0.5749], ["H", "1a", 0.0607, 0.2872, 0.0831], ["H", "1a", 0.0807, 0.6569, 0.0977], ["H", "1a", 0.2017, 0.9244, 0.2499], ["H", "1a", 0.3032, 0.9286, 0.748], ["H", "1a", 0.4309, 0.5569, 0.912], ["H", "1a", 0.4217, 0.1917, 0.9016], ["H", "1a", 0.4657, 0.8282, 0.4277], ["H", "1a", 0.5344, 0.9121, 0.5995], ["H", "1a", 0.5508, 0.8203, 0.0656], ["H", "1a", 0.5728, 0.6336, 0.5197], ["H", "1a", 0.5529, 0.7488, 0.2557], ["H", "1a", 0.6378, 0.2242, 0.5601], ["H", "1a", 0.6713, 0.2494, 0.6903], ["H", "1a", 0.6547, 1.0274, 0.4099], ["H", "1a", 0.7298, 0.4249, 0.4084], ["H", "1a", 0.7872, 0.9682, 0.6648], ["H", "1a", 0.8388, 0.693, 0.5695], ["H", "1a", 0.82, 0.8139, 0.3007], ["H", "1a", 0.8907, 0.2813, 0.628], ["H", "1a", 0.927, 0.6173, 0.3936], ["H", "1a", 0.9454, 0.0212, 0.9301], ["O", "1a", 0.6301, 0.5704, 0.3241], ["N", "1a", 0.1603, 0.6014, 0.2708], ["N", "1a", 0.1912, 0.6195, 0.5565], ["N", "1a", 0.2961, 0.2363, 0.7249], ["N", "1a", 0.3537, 0.2451, 0.4343], ["N", "1a", 0.5715, 0.5134, 0.0804], ["N", "1a", 0.6926, 0.1382, 0.254], ["N", "1a", 0.7626, 0.8906, 0.5066], ["N", "1a", 0.8073, 0.6942, 0.7417], ["N", "1a", 0.926, 0.326, 0.9096]], "relaxed_in": "r²SCAN+rVV10", "starting_structure": "a measured one from the Crystallography Open Database"}, "ground_state": {"method": "r²SCAN+rVV10", "program": "our DFT code", "energy_above_hull_meV_per_atom": 322, "magnetic_order": "antiferromagnetic"}, "notes_on_the_results": {"notes": ["What a shell has below the lowest energy that is counted, as in the 2s bands of N, O and F, is left out, so its count can be short. That limit may run through a band here, so the marks and centres of C 2p and H 1s may depend on it.", "The remaining notes are on the crystal's structure and ground state.", "Each spin is spread over several atoms or lies between them. The spin density's absolute value adds up to 1.44 μB per formula unit, and the moments within atomic spheres, without their signs, to 0.48. The state that counts as parallel spins has a net moment of 1.00 μB per formula unit, though part of that state's own spin density is opposed, so that its absolute value adds up to 1.52.", "In r²SCAN+rVV10, a gap as narrow as this crystal's is often half the real one, or less.", "Another opposed order of its spins, which wasn't relaxed, may lie as low, and would have somewhat different moments and bands."]}, "run_times": {"this_property": ["Our DFT code, r²SCAN+rVV10 single point with density of states (130 atoms, 36 k-points, 175-point k-mesh for the density of states, spin-polarised): 50 min on 16 vCPUs (Intel Xeon)."]}}